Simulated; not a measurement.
{"formula": "Na2CeYS4", "space_group": "P2/m", "property": "orbital make-up of the electronic states", "method": {"name": "r²SCAN, with Löwdin's projections of the states", "program": "our DFT code", "known_error": "In our tests on 61 crystals, our DFT code and VASP agreed within 0.05 eV on a centre and 1 point on a share nine times in ten, but another choice of orbitals often changes a share by 10 to 60% of itself, and typically moves a centre by 0.1 eV, or by 0.3 for an early metal's d and 0.7 for a metal's p."}, "notes": ["Our DFT code projects the states on free atoms' orbitals, made orthogonal by Löwdin's method, and our own script averages over energy, so counts and shares are approximate.", "A shell's centre is the mean energy of the middle 80% of its filled states, over all its element's atoms, and its marks are the means around their 10% and 90% points. Its count includes its share of the bonds, so a formally empty shell has one too.", "The shares of the highest filled and the lowest empty state are means over any states that are degenerate with them. Those within 0.3 eV can differ, since a flatter band nearby can outweigh that state.", "The rest of the states lies in shells that aren't named, such as most elements' outer s, or in no orbital, as between the atoms. Most metals' empty p shells aren't projected on, so their neighbours' counts and shares take in part of that weight.", "The d shells of Ce and Y are wide enough to take in part of the neighbours' states, so their weight in the filled states can be too high.", "These states are calculated without spin–orbit coupling, which would split Ce 4f.", "The remaining notes are on the crystal's structure and ground state.", "r²SCAN leaves the 4f electron of trivalent Ce at the Fermi level, which can make an insulator a metal. A partly filled 4f shell has several states in r²SCAN, and a calculation can end in one that is up to 0.1 eV per atom above the lowest.", "Beside the open 4f shell of trivalent Ce, Eu or Yb, the gap in r²SCAN usually opens at the 4f levels, and was 4 to 8 times too narrow in our tests on five oxides.", "r²SCAN can choose the wrong magnetic order, or give one to a crystal that really has none."], "caution": "The crystal's structure or ground state is in some doubt; see the notes after the results.", "values": {"filled_shells": {"Ce 5d": {"electrons_per_atom": 1.8, "centre_eV": null, "lower_mark_eV": null, "upper_mark_eV": -3.0}, "Ce 4f": {"electrons_per_atom": 1.2, "centre_eV": -0.36, "lower_mark_eV": -2.7, "upper_mark_eV": 0.0}, "Y 4d": {"electrons_per_atom": 1.7, "centre_eV": null, "lower_mark_eV": null, "upper_mark_eV": -2.9}, "S 3p": {"electrons_per_atom": 4.9, "centre_eV": -3.33, "lower_mark_eV": -4.4, "upper_mark_eV": -2.4}}, "shares_within_0.3_eV_of_the_valence_band_top_percent": {"Ce 4f": 99}, "shares_within_0.3_eV_of_the_conduction_band_bottom_percent": {"Ce 4f": 69, "Y 4d": 13, "Ce 5d": 12, "S 3p": 3, "the rest": 4}, "shares_of_the_highest_filled_state_percent": {"Ce 4f": 100}, "shares_of_the_lowest_empty_state_percent": {"Y 4d": 44, "Ce 5d": 37, "S 3p": 9, "the rest": 10}, "other_spins_edge_below_the_valence_band_top_eV": 2.07, "other_spins_edge_above_the_conduction_band_bottom_eV": 0.09, "top_and_bottom_have_opposite_spins": false}, "structure": {"cell": {"a": 7.06, "b": 4.071, "c": 7.024, "beta": 109.54}, "sites": [["Na", "1a", 0, 0, 0], ["Na", "1e", 0.5, 0.5, 0], ["Ce", "1f", 0, 0.5, 0.5], ["Y", "1g", 0.5, 0, 0.5], ["S", "2m", 0.2538, 0, 0.7335], ["S", "2n", 0.265, 0.5, 0.2703]], "relaxed_in": "r²SCAN", "starting_structure": "a calculated one from the Alexandria database"}, "ground_state": {"method": "r²SCAN", "program": "our DFT code", "energy_above_hull_meV_per_atom": 7, "magnetic_order": "ferromagnetic", "kind_of_order_is_decided_in_this_method": false}, "notes_on_the_results": {"notes": ["Part of Ce 5d lies far down, among the s bands, which pull its lower mark down to −13.1 eV, and can pull its centre too, which comes out at −4.74 eV, so neither is given as a value.", "Part of Y 4d lies far down, among the s bands, which pull its lower mark down to −12.7 eV, and can pull its centre too, which comes out at −4.58 eV, so neither is given as a value.", "Energies are from the valence-band top, and states are counted down to −12 eV, or −17 for Ce 5d, Y 4d and S 3p. A shell may have gaps between its marks, so its centre is a mean and needn't be a level. Weight in a distant band can pull a mark far out, and the centre too.", "The remaining notes are on the crystal's structure and ground state.", "The magnetic order is undecided, since the lowest states are too close to rank with confidence.", "The gap depends on the order: in r²SCAN and on the same k-points, another state, with opposed spins and no net moment, has a gap that is 0.09 eV wider."]}, "run_times": {"this_property": ["Our DFT code, r²SCAN single point with density of states (8 atoms, 175 k-points, 1,134-point k-mesh for the density of states, spin-polarised): 58 s on 16 vCPUs (Intel Xeon)."]}}